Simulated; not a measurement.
{"material": "amorphous As₁₉Te₈₁", "nominal_atomic_percent": {"As": 19.0, "Te": 81.0}, "how_its_cells_were_made": "A learned potential (a NEP) cooled 6 melts of about 100 atoms (starting temperature 1200 K) at 0.7 to 2.1 K/ps, under 0.3 GPa, and another, PET-MAD, annealed them. VASP, in r²SCAN+rVV10 without spin, then relaxed each glass's atoms and volume at 0 K. The melts were cooled under a load, which was chosen to bring six trial glasses near their measured densities. So fast a quench leaves more disorder than a real glass has, and the composition may really crystallise or unmix.", "cell": "Number 6 of 6. One cell's values scatter about the glass's.", "atoms_in_the_cell": {"As": 18, "Te": 79}, "structure": {"method": "A learned potential's quench, last relaxed in r²SCAN+rVV10 by our DFT code.", "cubic_cell_side_angstrom": 14.998, "positions_angstrom": {"As": [[1.37, 4.67, 3.59], [14.2, 8.29, 0.65], [9.34, 9.36, 13.06], [8.04, 10.2, 0.03], [6.37, 13.7, 0.21], [14.33, 10.56, 1.69], [13.98, 3.67, 10.25], [7.69, 11.02, 5.62], [3.64, 1.87, 11.13], [13.88, 14.46, 4.67], [6.82, 8.67, 5.19], [0.42, 2.44, 8.58], [12.62, 10.19, 3.49], [4.39, 10.98, 10.82], [13.41, 0.42, 11.96], [8.82, 4.3, 3.39], [1.49, 8.15, 14.7], [12.27, 1.87, 10.26]], "Te": [[2.05, 1.49, 5.94], [4.46, 4.96, 9.21], [6.41, 4.83, 2.48], [7.55, 5.15, 10.86], [9.57, 6.86, 13.86], [1.1, 7.58, 11.01], [6.88, 7.21, 1.15], [3.9, 8.42, 10.51], [3.41, 5.45, 5.12], [14.66, 13.03, 13.64], [1.52, 12.5, 7.21], [5.02, 6.41, 14.11], [6.19, 14.16, 8.93], [0.31, 10.3, 9.73], [6.9, 13.78, 11.53], [5.29, 2.06, 9.05], [3.26, 14.03, 5.63], [2.77, 8.05, 2.01], [4.35, 1.74, 1.83], [2.28, 5.62, 7.66], [12.39, 11.86, 14.73], [9.61, 6.82, 3.29], [2.15, 13.37, 2.13], [1.76, 0.53, 9.85], [8.8, 12.77, 14.81], [14.72, 8.36, 6.44], [10.58, 2.92, 12.32], [1.91, 0.94, 14.25], [10.18, 13.91, 9.8], [12.53, 4.69, 8.26], [8.07, 1.05, 3.55], [14.33, 12.0, 5.6], [13.68, 0.5, 8.06], [1.93, 11.8, 14.82], [8.39, 11.58, 3.13], [7.1, 1.2, 0.66], [13.8, 3.1, 1.5], [12.63, 2.75, 4.02], [10.15, 10.83, 6.43], [1.92, 11.9, 11.25], [6.31, 4.2, 13.21], [5.67, 10.46, 13.97], [4.81, 11.57, 8.25], [12.08, 5.08, 0.61], [8.15, 2.45, 10.68], [10.89, 6.96, 5.77], [5.43, 1.79, 4.43], [13.49, 6.5, 12.37], [10.85, 0.95, 2.25], [14.6, 4.44, 5.51], [9.76, 3.61, 0.91], [8.94, 9.96, 9.09], [1.24, 9.85, 3.55], [10.31, 13.9, 6.95], [4.61, 10.65, 1.61], [11.15, 0.31, 13.31], [2.52, 5.27, 12.12], [11.45, 9.91, 10.17], [1.66, 2.03, 3.19], [12.96, 7.48, 8.39], [11.47, 13.65, 3.85], [14.86, 2.35, 13.08], [12.53, 12.54, 10.08], [5.77, 13.11, 2.72], [4.29, 14.73, 12.59], [13.27, 7.65, 4.13], [7.16, 4.36, 6.17], [13.0, 9.19, 13.48], [3.53, 9.01, 7.51], [1.2, 5.52, 14.57], [4.45, 9.72, 4.82], [11.21, 1.74, 6.96], [7.32, 8.93, 11.46], [10.84, 6.19, 11.42], [10.51, 9.77, 2.05], [8.19, 1.78, 6.57], [6.21, 7.83, 7.65], [8.73, 6.11, 7.68], [14.43, 13.94, 2.14]]}}, "density": {"method": "The volume that VASP's r²SCAN+rVV10 gave after the learned potential's quench.", "known_error": "It was about 4% under the measured density in 32 chalcogenide glasses and films.", "g_per_cm3": 5.62}, "thermal_conductivity": {"method": "Calculated by the harmonic theory of Allen and Feldman, in r²SCAN+rVV10 without spin, by our plane-wave PAW DFT code. That relaxed the cell's atoms again at its volume, to 0.003 eV/Å, and found its force constants by perturbation theory, at 300 eV and Γ. They were interpolated to 4×4×4 wavevectors. The long-ranged forces of the Born charges are left out in this cell, where the filled and empty levels at that k-point, which may be a defect's, lie within 0.5 eV, and the levels there are smeared by 0.05 eV. A mode's diffusivity sums its couplings to the others by the heat flux, and we gave that sum's delta function a Gaussian's standard deviation of 0.27 meV, which is four spacings of the lower half of the modes. The modes have Bose–Einstein statistics, and the structure is frozen at every temperature. Anharmonicity, the long free paths of sound waves, any electrons' heat and a film's interfaces are left out.", "known_error": "It usually reads low, and it failed its check on changes. For about 35 chalcogenide glasses and films at room temperature, it gave a median of about 0.75 of the measured value, and 0.6 to 1.15 for eight in ten. Most bulk selenides read about 0.7, as did Ge₂Sb₂Te₅, the best-measured film, while one laboratory's films and two Te-rich glasses mostly read high. It followed the changes among bulk Ge–Ga–Se glasses, but among like tellurides it did worse than assuming none. Other temperatures are unchecked, and many such glasses soften or crystallise below 600 K.", "cautions": ["Some of these results are doubtful; see the notes after them."], "at_300_k_w_per_m_k": 0.14, "along_x_y_and_z_at_300_k_w_per_m_k": [0.146, 0.139, 0.137], "by_temperature_w_per_m_k": {"100 K": 0.134, "150 K": 0.138, "200 K": 0.139, "250 K": 0.14, "300 K": 0.14, "400 K": 0.141, "500 K": 0.141, "600 K": 0.141}, "notes_on_the_results": {"cautions": ["In this cell, some interpolated modes away from Γ are imaginary, and are left out."]}}, "notes_on_the_results": {"remarks": ["1 of the 6 melts showed Bragg peaks at first, and ended amorphous only when cooled again, faster."]}, "run_times": ["r²SCAN+rVV10 relaxation, perturbation theory and Allen–Feldman sums in our DFT code (97 atoms): 3,256 s on 16 vCPUs (AMD EPYC)."]}